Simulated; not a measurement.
{"formula": "C12H15N3O4", "space_group": "P1", "property": "Bader charges", "method": {"name": "r²SCAN+rVV10, with Bader's analysis of an all-electron density by linearised augmented plane waves (LAPW), on the structure that was relaxed by PAW", "program": "dft", "known_error": "We give no figure for the error by LAPW, which is used since the crystal has a C–C bond under 1.3 Å. How the electrons of a short C–C bond, triple or double, are divided between its two carbons is sensitive to the method and the basis, so those carbons' own charges are less sure than an element's mean."}, "notes": ["Sites are numbered by element in the order of the structure's list, and are given only where an element's atoms differ by 0.05 e or more.", "A Bader charge is not an oxidation state: in a salt it's usually smaller, and in an alloy it also counts how the atoms share the space.", "Our own script averages the atoms' charges, and gives any maximum of the density on a bond between two like atoms of a non-metal or metalloid to those atoms.", "The remaining notes are on the crystal's structure and ground state.", "In a crystal of molecules, the gap in r²SCAN+rVV10 was typically 35 to 45% narrower than by G₀W₀ in our tests."], "structure": {"cell": {"a": 8.209, "b": 8.656, "c": 9.584, "alpha": 65.34, "beta": 72.3, "gamma": 87.58}, "sites": [["C", "1a", 0, 0, 0], ["C", "1a", -0.0007, 0.0641, 0.7125], ["C", "1a", 0.0648, 0.6379, 0.7029], ["C", "1a", 0.0716, 0.9665, 0.8497], ["C", "1a", 0.1425, 0.4062, 0.2255], ["C", "1a", 0.1259, 0.1455, 0.9642], ["C", "1a", 0.183, 0.4899, 0.0514], ["C", "1a", 0.1909, 0.8343, 0.4348], ["C", "1a", 0.2144, 0.5632, 0.9061], ["C", "1a", 0.2172, 0.6503, 0.7436], ["C", "1a", 0.2948, 0.0928, 0.8845], ["C", "1a", 0.3545, 0.7547, 0.619], ["C", "1a", 0.4101, 0.3349, 0.6224], ["C", "1a", 0.4796, 0.1461, 0.3083], ["C", "1a", 0.4883, 0.9597, 0.3322], ["C", "1a", 0.529, 0.5554, 0.3458], ["C", "1a", 0.5368, 0.4577, 0.5038], ["C", "1a", 0.5398, 0.6371, 0.205], ["C", "1a", 0.5536, 0.7332, 0.0363], ["C", "1a", 0.571, 0.2612, 0.809], ["C", "1a", 0.667, 0.2074, 0.2678], ["C", "1a", 0.6867, 0.4767, 0.5459], ["C", "1a", 0.7031, 0.0206, 0.5385], ["C", "1a", 0.7343, 0.0441, 0.3659], ["H", "1a", 0.0214, 0.4443, 0.2836], ["H", "1a", 0.0486, 0.8298, 0.8849], ["H", "1a", 0.0634, 0.0311, 0.6114], ["H", "1a", 0.0636, 0.8787, 0.1994], ["H", "1a", 0.0973, 0.2642, 0.8775], ["H", "1a", 0.1307, 0.2669, 0.2705], ["H", "1a", 0.1268, 0.1613, 0.0707], ["H", "1a", 0.2415, 0.4418, 0.2644], ["H", "1a", 0.2912, 0.3095, 0.605], ["H", "1a", 0.3539, 0.0094, 0.973], ["H", "1a", 0.4, 0.1528, 0.4197], ["H", "1a", 0.4273, 0.2206, 0.2113], ["H", "1a", 0.4775, 0.7691, 0.6347], ["H", "1a", 0.4305, 0.7255, 0.0161], ["H", "1a", 0.482, 0.9442, 0.2268], ["H", "1a", 0.5702, 0.04, 0.5924], ["H", "1a", 0.6475, 0.6848, 0.9597], ["H", "1a", 0.5943, 0.868, 0.9951], ["H", "1a", 0.6789, 0.3081, 0.3054], ["H", "1a", 0.695, 0.2333, 0.0456], ["H", "1a", 0.7872, 0.1198, 0.5339], ["H", "1a", 0.812, 0.6735, 0.3286], ["H", "1a", 0.8399, 0.8245, 0.5898], ["H", "1a", 0.8277, 0.5156, 0.7803], ["H", "1a", 0.8706, 0.0395, 0.3085], ["H", "1a", 0.863, 0.0189, 0.7542], ["H", "1a", 0.8681, 0.0348, 0.0155], ["H", "1a", 0.9135, 0.615, 0.474], ["H", "1a", 0.9221, 0.4652, 0.93], ["H", "1a", 0.9133, 0.2889, 0.6831], ["O", "1a", 0.0241, 0.2445, 0.6546], ["O", "1a", 0.1849, 0.9283, 0.2973], ["O", "1a", 0.2557, 0.0088, 0.7973], ["O", "1a", 0.579, 0.1717, 0.9467], ["O", "1a", 0.6433, 0.9083, 0.3617], ["O", "1a", 0.7289, 0.8548, 0.6413], ["O", "1a", 0.7569, 0.2718, 0.1002], ["O", "1a", 1.005, 0.8495, 0.1371], ["N", "1a", 0.0566, 0.7261, 0.5528], ["N", "1a", 0.3427, 0.8436, 0.4691], ["N", "1a", 0.4266, 0.236, 0.7692], ["N", "1a", 0.698, 0.3819, 0.6941], ["N", "1a", 0.8197, 0.5864, 0.4367], ["N", "1a", 0.9247, 0.5411, 0.8152]], "relaxed_in": "r²SCAN+rVV10", "starting_structure": "a measured one from the Crystallography Open Database"}, "values": {"mean_charges_e": {"C": 0.49, "H": 0.18, "O": -1.18, "N": -1.28}, "charges_of_unlike_sites_e": {"C1": 0.55, "C2": 0.55, "C3": 1.16, "C4": 0.47, "C5": 0.1, "C6": 0.04, "C7": -0.27, "C8": 1.88, "C9": -0.08, "C10": 0.1, "C11": 0.84, "C12": 0.51, "C13": 0.49, "C14": 0.02, "C15": 0.86, "C16": -0.1, "C17": 0.09, "C18": -0.27, "C19": 0.09, "C20": 1.87, "C21": 0.57, "C22": 1.17, "C23": 0.56, "C24": 0.48, "H1": 0.06, "H2": 0.04, "H3": -0.01, "H4": 0.63, "H5": 0.03, "H6": 0.03, "H7": 0.04, "H8": 0.05, "H9": 0.16, "H10": 0.07, "H11": 0.01, "H12": 0.05, "H13": 0.15, "H14": 0.06, "H15": 0.08, "H16": 0.01, "H17": 0.07, "H18": 0.05, "H19": 0.02, "H20": 0.63, "H21": -0.01, "H22": 0.5, "H23": 0.6, "H24": 0.47, "H25": 0.03, "H26": 0.02, "H27": 0.02, "H28": 0.48, "H29": 0.5, "H30": 0.61, "O1": -1.18, "O2": -1.26, "O3": -1.09, "O4": -1.26, "O5": -1.1, "O6": -1.17, "O7": -1.2, "O8": -1.19}, "mean_basin_volumes_Å3": {"C": 8.6, "H": 5.2, "O": 15.9, "N": 13.7}}, "ground_state": {"method": "r²SCAN+rVV10", "program": "dft", "energy_above_hull_meV_per_atom": 240, "magnetic_order": "none"}, "notes_on_the_results": {"notes": ["The basins leave out 2% of the cell, where the density is under 0.001 electrons per bohr³.", "The remaining notes are on the crystal's structure and ground state.", "Its volume ends 7% smaller than in the measured structure from which it began. The calculation leaves out thermal and zero-point expansion."]}, "run_times": {"this_property": ["r²SCAN+rVV10 all-electron LAPW single point with Bader charges (68 atoms, 80 k-points): 17 min on 16 vCPUs (Intel Xeon)."]}}